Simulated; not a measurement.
{"formula": "NiCr5O9", "space_group": "P-3", "property": "a calculation that gave no result", "of": {"calculation": "magnetocrystalline anisotropy", "settings": {"functional": "r2SCAN", "self-consistent": false}}, "method": {"name": "magnetocrystalline anisotropy, for the crystal as relaxed in r²SCAN+U (U = 2.4 eV on Ni and 1 eV on Cr)", "program": "dft"}, "notes": ["The remaining notes are on the crystal's structure and ground state.", "A non-collinear magnetic order, of which none was calculated, may be lower.", "In our tests on oxides, the gap in r²SCAN with a U missed measured ones by 0.5 eV on average, and was about as often too wide as too narrow.", "r²SCAN+U can choose the wrong magnetic order, or give one to a crystal that really has none."], "structure": {"cell": {"a": 4.961, "c": 13.616}, "sites": [["Ni", "2d", "1/3", "2/3", 0.0208], ["Cr", "2c", 0, 0, 0.1489], ["Cr", "2c", 0, 0, 0.3472], ["Cr", "2d", "1/3", "2/3", 0.3185], ["Cr", "2d", "1/3", "2/3", 0.5141], ["Cr", "2d", "1/3", "2/3", 0.822], ["O", "6g", 0.0007, 0.3039, 0.7502], ["O", "6g", 0.0305, 0.6835, 0.9123], ["O", "6g", 0.0274, 0.3612, 0.4164]], "relaxed_in": "r²SCAN+U (U = 2.4 eV on Ni and 1 eV on Cr)", "starting_structure": "a calculated one from the Open Quantum Materials Database"}, "ground_state": {"method": "r²SCAN+U", "program": "dft", "energy_above_hull_meV_per_atom": 20, "magnetic_order": "antiferromagnetic"}, "notes_on_the_results": {"notes": ["The anisotropy is not settled, since the spins' response to spin–orbit coupling comes out unstable. An unstable response may be the method's fault, or the calculated collinear order may be no minimum."]}, "run_times": {"this_calculation": ["r²SCAN single point with force-theorem magnetic anisotropy, stopped by an error, 3 runs (30 atoms, 75 k-points, spin-polarised): 82 s to 3.1 min each on 16 vCPUs (AMD EPYC), summing to 6.2 min."]}}